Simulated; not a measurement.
{"formula": "MnSiO3", "space_group": "P-1", "property": "vacancy", "of": {"defect": "Mn vacancy", "site": ["Mn", "2i", 0.0429, 0.0678, 0.1047], "charge": 0}, "method": {"name": "r²SCAN+U (U = 1.7 eV on Mn) supercell, relaxed in a fixed cell", "program": "dft"}, "notes": ["It is in a ferrimagnetic supercell of 140 atoms that repeats every 9.7 Å.", "With a U, the energy of elemental Mn has a shift that is fitted to measured formation enthalpies.", "In the compound the chemical potential of Mn is at most its element's, and wherever it is lower, the vacancy costs less by as much.", "Only the neutral defect was calculated, though in a crystal with a gap a charged one may cost less.", "An element's sites are numbered in the order in which the structure lists them.", "The remaining notes are on the crystal's structure and ground state.", "In our tests on oxides of divalent Mn or Ni, the gap in r²SCAN with a U was mostly too narrow, by up to 1.8 eV.", "r²SCAN+U can choose the wrong magnetic order, or give one to a crystal that really has none."], "caution": "The crystal's structure or ground state is in some doubt; see the notes after the results.", "values": {"formation_energy_with_its_atom_put_in_its_element_eV": 4.13, "element_as": "Mn's fitted energy", "change_of_net_moment_muB": 5.0}, "structure": {"cell": {"a": 6.73, "b": 7.613, "c": 16.004, "alpha": 91.96, "beta": 96.12, "gamma": 94.8}, "sites": [["Mn", "2i", 0.0429, 0.0678, 0.1047], ["Mn", "2i", 0.0675, 0.5341, 0.606], ["Mn", "2i", 0.1595, 0.6146, 0.8059], ["Mn", "2i", 0.1725, 0.145, 0.3129], ["Mn", "2i", 0.1958, 0.6888, 0.0174], ["Mn", "2i", 0.2631, 0.2395, 0.5081], ["Mn", "2i", 0.3759, 0.8518, 0.2066], ["Si", "2i", 0.1205, 0.2065, 0.7517], ["Si", "2i", 0.2201, 0.8368, 0.4704], ["Si", "2i", 0.2412, 0.2878, 0.9342], ["Si", "2i", 0.3193, 0.9186, 0.663], ["Si", "2i", 0.3234, 0.4541, 0.1899], ["Si", "2i", 0.4227, 0.5413, 0.3807], ["Si", "2i", 0.4924, 0.8201, 0.9119], ["O", "2i", 0.0332, 0.6939, 0.4807], ["O", "2i", 0.0591, 0.1687, 0.9705], ["O", "2i", 0.0692, 0.3985, 0.7234], ["O", "2i", 0.0697, 0.922, 0.2253], ["O", "2i", 0.1379, 0.3059, 0.1933], ["O", "2i", 0.155, 0.7685, 0.6899], ["O", "2i", 0.1681, 0.0188, 0.4286], ["O", "2i", 0.1773, 0.4854, 0.9287], ["O", "2i", 0.2355, 0.1141, 0.6788], ["O", "2i", 0.2497, 0.3871, 0.3947], ["O", "2i", 0.2556, 0.8453, 0.9072], ["O", "2i", 0.2769, 0.6197, 0.1342], ["O", "2i", 0.2837, 0.2207, 0.8386], ["O", "2i", 0.3414, 0.8988, 0.5626], ["O", "2i", 0.3515, 0.0165, 0.1019], ["O", "2i", 0.3547, 0.48, 0.5773], ["O", "2i", 0.3794, 0.738, 0.4178], ["O", "2i", 0.4182, 0.5567, 0.2786], ["O", "2i", 0.448, 0.2651, 0.9958], ["O", "2i", 0.4612, 0.0717, 0.2862], ["O", "2i", 0.4946, 0.6535, 0.8422]], "relaxed_in": "r²SCAN+U (U = 1.7 eV on Mn)", "starting_structure": "a measured one from the Crystallography Open Database"}, "ground_state": {"method": "r²SCAN+U", "program": "dft", "energy_above_hull_meV_per_atom": 0, "magnetic_order": "ferrimagnetic", "kind_of_order_is_decided_in_this_method": false}, "notes_on_the_results": {"notes": ["Of the sites that DFT relaxed, the cheapest is Mn1.", "Relaxing moves the nearest atoms: 6 O by 0.09 to 0.34 Å outwards. The distances that shorten by 0.4 Å or more, to under 3.6 Å, are 1 Mn–O from 2.86 to 2.35 Å, 1 O–Si from 4.03 to 3.54 Å and 2 O–O from 3.28 to 2.78 Å.", "The crystal's gap in r²SCAN+U is 3.22 eV, and the vacancy leaves 2.0 empty states in it, about 0.7 eV above the valence band. Further empty levels lie down to about 0.2 eV under the conduction band.", "If Mn's charge in the crystal is +2, as was assumed, its vacancy leaves two holes. A U can hold them on single atoms, so relaxations were started with them on chosen atoms, and with none chosen. In the lowest, they go mainly to 1 Mn at 3.1 Å and 1 Mn at 3.4 Å from the empty site. The moment within those atoms' spheres is 3.3 to 3.4 μB, against 4.1 to 4.2 in the crystal. Every start ended in that state. No start put a lone hole on a single anion. Other placements may be lower.", "A learned potential (PET-OMat) gave DFT its first guesses, and found no other low minimum by pushing the atoms around this vacancy. Two further starting structures for DFT, on one of the sites, had a new bond between two of the vacancy's anions. Those gave no clearly lower form. Also relaxed: another Mn1, 0.01 eV higher (its largest move is O's 0.43 Å and its shortest new contact is Mn–O at 2.35 Å); Mn7, 0.22 eV higher (its largest move is O's 0.52 Å and its shortest new contact is Mn–O at 2.26 Å); Mn6, 0.22 eV higher (its largest move is O's 0.36 Å); another Mn7, 0.22 eV higher; Mn3, 0.23 eV higher; another Mn6, 0.23 eV higher; Mn5, 0.26 eV higher; another Mn3, 0.26 eV higher; another Mn5, 0.26 eV higher; Mn4, 0.69 eV higher; another Mn4, 0.72 eV higher; Mn2, 0.81 eV higher; and 1 more.", "The remaining notes are on the crystal's structure and ground state.", "The magnetic order is undecided, since the lowest states are too close to rank with confidence."]}, "run_times": {"this_property": ["The learned potential PET-OMat, relaxations of a supercell with a vacancy (139 atoms, 14 defect positions): 14 min on 16 vCPUs (Intel Xeon).", "r²SCAN+U relaxation in a fixed cell, 51 runs (4 k-points, spin-polarised): from 2.3 min (140 atoms, 6 steps) to 12 min (139 atoms, 16 steps) on 16 vCPUs (AMD EPYC), summing to 5.1 h.", "r²SCAN+U single point, 2 runs (70 atoms, spin-polarised): 2.2 min (8 k-points) and 3.9 min (24 k-points) on 4 vCPUs (Intel Xeon).", "r²SCAN+U single point, 2 runs (139 atoms, 12 k-points, spin-polarised): 2.6 to 3.4 min each on 16 vCPUs (AMD EPYC).", "Together these used 88 vCPU-hours.", "Its runs, timed or not, include those on the perfect crystal, but not any shared ones behind its element's energy."]}}